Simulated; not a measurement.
{"formula": "Fe2Pd6Ag", "space_group": "C2/m", "property": "orbital make-up of the electronic states", "method": {"name": "r²SCAN, with Löwdin's projections of the states", "program": "our DFT code", "known_error": "In our tests on 61 crystals, our DFT code and VASP agreed within 0.05 eV on a centre and 1 point on a share nine times in ten, but another choice of orbitals often changes a share by 10 to 60% of itself, and typically moves a centre by 0.1 eV, or by 0.3 for an early metal's d and 0.7 for a metal's p."}, "notes": ["Our DFT code projects the states on free atoms' orbitals, made orthogonal by Löwdin's method, and our own script averages over energy, so counts and shares are approximate.", "A shell's centre is the mean energy of the middle 80% of its filled states, over all its element's atoms, and its marks are the means around their 10% and 90% points. Its count includes its share of the bonds, so a formally empty shell has one too.", "Energies are from the Fermi level, and states are counted down to −12 eV. A shell may have gaps between its marks, so its centre is a mean and needn't be a level. Weight in a distant band can pull a mark far out, and the centre too.", "Densities of states are of both spins, and are converged to about 5%, except beside narrow peaks and in dips. Those at the Fermi level are averaged over about 0.1 eV, so beside a steep edge they take in its tail.", "The rest of the states lies in shells that aren't named, such as most elements' outer s, or in no orbital, as between the atoms. Most metals' empty p shells aren't projected on, so their neighbours' counts and shares take in part of that weight.", "The remaining notes are on the crystal's structure and ground state.", "r²SCAN puts the magnetic metals Cr, Fe and Co too low in energy beside many of their compounds, so one that has been made can seem unstable, most of all where that element is among its competing phases.", "r²SCAN can give a metal moments that are too large, or that the real one lacks, and can choose the wrong order."], "structure": {"cell": {"a": 8.771, "b": 3.974, "c": 8.167, "beta": 111.55}, "sites": [["Fe", "4i", 0.3447, 0, 0.4388], ["Pd", "4i", 0.0251, 0, 0.3499], ["Pd", "4i", 0.3127, 0, 0.7558], ["Pd", "4i", 0.3411, 0, 0.119], ["Ag", "2a", 0, 0, 0]], "relaxed_in": "r²SCAN", "starting_structure": "a calculated one from the Alexandria database"}, "values": {"filled_shells": {"Fe 3d": {"electrons_per_atom": 6.4, "centre_eV": -3.73, "lower_mark_eV": -5.5, "upper_mark_eV": -1.1}, "Pd 4d": {"electrons_per_atom": 9.4, "centre_eV": -2.77, "lower_mark_eV": -5.0, "upper_mark_eV": -0.9}, "Ag 4d": {"electrons_per_atom": 9.8, "centre_eV": -4.43, "lower_mark_eV": -5.4, "upper_mark_eV": -2.2}}, "states_at_the_fermi_level_per_eV_per_atom": 0.55, "mean_states_per_eV_per_atom_in_ranges_from_the_fermi_level": {"−1.5 to 0 eV": 1.18, "−0.3 to 0 eV": 0.54, "0 to 0.3 eV": 0.55, "0 to 1.5 eV": 0.69}, "shares_at_the_fermi_level_percent": {"Pd 4d": 41, "Fe 3d": 33, "Ag 4d": 2, "the rest": 25}, "states_at_the_fermi_level_per_eV_per_atom_of_its_element": {"Fe 3d": 0.82, "Pd 4d": 0.34, "Ag 4d": 0.086}}, "ground_state": {"method": "r²SCAN", "program": "our DFT code", "energy_above_hull_meV_per_atom": 24, "magnetic_order": "ferromagnetic"}, "notes_on_the_results": {"notes": ["Within 1.5 eV of the Fermi level the density of states, per eV and atom and averaged over about 0.1 eV, is highest (1.88) at the lower end of that range. Within 1.5 eV of the Fermi level it is lowest (0.52) at −0.15 eV."]}, "run_times": {"this_property": ["Our DFT code, r²SCAN single point with density of states (9 atoms, 10×10×10 k-mesh, 19×19×19 k-mesh for the density of states, spin-polarised): 4.2 min on 16 vCPUs (AMD EPYC)."]}}